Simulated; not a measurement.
{"material": "amorphous SiO₂/largely crystalline HfO₂ with an oxide layer of 75% Be and 25% Sc", "family": "dipole layers between amorphous silica and largely crystalline hafnia", "design": {"dopant": "Sc", "codopant": "Be", "share": 75}, "added_cations_1e14_per_cm2": {"Be": 5.44, "Sc": 1.81}, "method": "Learned potentials made this structure. NEP89 quenched the two films, and PET-MAD relaxed them, and then, with every mass set to 25 u, melted the middle of the stack at 5000 K, held it at 3200 K for 4.5 ps, cooled it to 1400 K in 9 ps and then to 100 K, and relaxed it. r²SCAN at 500 eV (PAW, Γ point, dipole correction) then relaxed it for up to 12 steps, towards 0.12 eV/Å. Atoms tagged 0 stayed where the potentials put them, and those tagged 2 moved as one body. The undoped stacks' and crystalline oxides' values were calculated beforehand in the DFT code, with the same PAW files. A threshold shift is the vacuum step of a blank, which is the same stack with a layer of HfO₂, less this stack's.", "check_against_measurements": "This method missed its check: for six elements, differences between mean shifts were 0.32 V off, where 0.25 was allowed and predicting no change gives 0.44. That supports a large change's direction, and not its size. The other quantities are unchecked. No measured shift was compared for Be. Measured with Sc alone, in other stacks: −0.05 V for a whole film of its oxide, with fixed charge taken out (Adachi et al., ECS Transactions 11(4), 157, 2007).", "limits": "There is no silicon channel, gate metal or fixed charge, and the layer was put at the interface by hand. The potentials have no explicit long-range electrostatics. PET-MAD's energies favour large dipoles more than r²SCAN's do, so it probably exaggerates differences between layers. The slab's free faces can set its gap. The melt's height is fixed by an assumed volume for each oxide, which the added thickness mostly repeats.", "note": "This is one small glass. Its step scatters from glass to glass by 0.6 to 1.2 V, depending on the layer, so only the mean of many is a prediction. A state's shares are as the DFT code divides it among the atoms, and another division would give other shares.", "zero_of_the_shifts": "The blank only adds HfO₂ to HfO₂, which should shift nothing, yet its vacuum step lies 0.26 ± 0.05 V from that of the stack with no layer, for an unknown cause. So the zero of these shifts is unsure by about that much, and those from the blank were mostly more negative than the measured ones.", "threshold_shift_of_all_cells_V": {"mean": 0.051, "standard_error": 0.065, "cells": 128, "mean_from_the_stack_with_no_layer": 0.316}, "r2SCAN": {"vacuum_step_hafnia_less_silica_eV": -2.376, "slab_gap_eV": 3.531, "highest_filled_state_shares": {"O": 0.94, "Si": 0.03, "Hf": 0.0, "Be": 0.03, "Sc": 0.0}, "lowest_empty_state_shares": {"O": 0.41, "Si": 0.0, "Hf": 0.59, "Be": 0.0, "Sc": 0.0}, "threshold_shift_V": 0.731, "largest_force_left_eV_per_angstrom": 0.088, "dopants": {"Be": {"effective_coordination_number": 3.02, "oxygen_bond_angstrom": 1.563, "share_of_its_oxygens_on_Si": 0.59, "share_of_its_oxygens_on_Hf": 0.47}, "Sc": {"effective_coordination_number": 4.61, "oxygen_bond_angstrom": 2.075, "share_of_its_oxygens_on_Si": 0.4, "share_of_its_oxygens_on_Hf": 0.7}}, "Si_O_Si_bridges": 38, "oxygens_on_one_Si": 19, "O_O_bonds": 0}, "structure_from_the_learned_potentials": {"cell_angstrom": [10.5, 10.5, 28.0], "elements": "O O O O O O Si Si Si O O O Si O Si Si Si Si O O O O O Si O O O Si O O Si O O O Si O O O Si O O Si O O O O O Si Si O Si O O O O O Si O O Si O Si O Si Si Si O O Si O O O O Hf Hf O Hf Hf O O Hf O O O Hf O O O O O O O Hf O Hf O O O O O Hf Hf O O O Hf Hf Hf O Hf O Hf O O O Hf O Hf O O O O O Hf O O O O O Hf O O Hf O Hf O O O Hf O O Hf Hf O Be O O Sc O O O O Sc Be Be Be O Be O Be O", "tags": "11001100000011010001100001110101101101101100000100001011100001010101011112222112122221212122212121222122211211112112121221211112221211111111221211111111111111111", "positions_angstrom": [[10.485, 5.948, 12.402], [1.81, 2.134, 11.703], [2.245, 6.961, 6.052], [9.739, 0.756, 5.266], [8.065, 10.444, 9.544], [5.54, 10.376, 10.766], [4.377, 3.445, 6.834], [8.325, 4.834, 6.614], [2.793, 5.748, 6.981], [3.972, 4.904, 6.202], [1.731, 2.239, 8.904], [9.006, 8.667, 5.594], [7.099, 0.871, 15.912], [1.212, 8.321, 13.078], [6.05, 4.673, 8.842], [4.865, 9.075, 11.518], [5.438, 9.182, 6.67], [8.047, 7.608, 6.391], [8.058, 1.578, 7.037], [10.125, 1.532, 10.299], [4.154, 8.15, 10.335], [2.16, 9.079, 7.803], [0.265, 2.458, 6.842], [9.608, 6.411, 8.625], [4.755, 3.789, 8.394], [6.775, 4.303, 10.206], [3.236, 6.199, 14.518], [9.488, 0.028, 10.349], [3.973, 8.956, 5.995], [8.86, 3.833, 11.809], [6.451, 1.424, 6.914], [8.365, 10.424, 16.405], [3.145, 1.712, 14.016], [10.213, 9.863, 7.473], [9.984, 4.984, 11.249], [0.55, 4.034, 10.469], [1.187, 9.284, 5.396], [5.688, 6.28, 9.118], [7.347, 5.684, 15.223], [9.506, 5.06, 7.727], [9.311, 5.966, 10.135], [2.243, 2.784, 13.155], [5.422, 9.258, 8.313], [1.712, 4.614, 7.453], [3.032, 2.526, 6.72], [6.487, 8.022, 6.264], [5.645, 2.652, 6.202], [4.595, 7.468, 8.969], [9.346, 2.083, 6.176], [3.34, 6.514, 8.293], [2.411, 8.58, 6.267], [6.914, 4.845, 7.461], [5.921, 4.79, 15.297], [8.411, 7.38, 8.0], [9.17, 10.088, 11.859], [1.615, 1.766, 16.355], [0.961, 2.461, 10.349], [0.404, 7.352, 8.396], [8.251, 6.157, 5.677], [1.647, 2.975, 7.475], [6.047, 0.08, 6.111], [3.459, 5.614, 13.019], [5.942, 1.275, 8.447], [7.294, 3.368, 11.391], [10.173, 9.781, 5.852], [6.61, 0.662, 9.852], [8.738, 3.546, 5.693], [7.124, 1.883, 10.852], [0.667, 8.96, 8.417], [6.702, 3.556, 12.888], [3.268, 4.005, 12.931], [7.021, 2.263, 16.878], [5.341, 10.129, 19.11], [2.033, 4.344, 21.202], [9.03, 4.338, 21.208], [0.281, 0.202, 20.91], [0.286, 6.927, 22.303], [7.339, 6.618, 18.679], [7.484, 6.778, 16.399], [7.284, 5.453, 20.923], [3.308, 0.817, 15.698], [7.284, 0.204, 20.917], [5.535, 5.784, 22.734], [0.265, 2.924, 20.719], [3.782, 1.674, 22.303], [7.419, 1.445, 14.451], [2.031, 0.534, 22.72], [0.969, 3.258, 14.041], [5.53, 2.972, 22.687], [1.991, 1.242, 19.204], [2.041, 8.227, 22.666], [3.8, 8.176, 20.715], [0.277, 1.676, 22.302], [7.195, 6.17, 13.699], [3.791, 6.929, 22.302], [0.46, 7.024, 16.464], [9.036, 8.224, 22.68], [7.222, 4.733, 17.814], [2.037, 5.787, 22.726], [2.024, 2.974, 22.669], [5.536, 9.589, 21.198], [0.432, 5.83, 18.168], [9.032, 0.529, 22.728], [3.785, 0.204, 20.908], [5.541, 8.226, 22.678], [5.339, 8.951, 17.523], [3.72, 5.952, 18.744], [5.536, 4.338, 21.211], [2.56, 6.38, 11.98], [9.021, 8.314, 16.694], [0.401, 4.156, 16.918], [5.489, 3.798, 17.161], [5.527, 0.529, 22.726], [7.305, 8.588, 17.908], [9.294, 7.045, 18.458], [7.28, 1.675, 22.31], [3.972, 7.616, 16.629], [9.032, 9.588, 21.201], [4.262, 2.136, 17.216], [9.039, 5.782, 22.732], [3.79, 2.925, 20.722], [9.72, 1.829, 18.037], [3.788, 5.451, 20.918], [9.969, 9.211, 13.4], [3.332, 10.04, 17.539], [3.889, 5.094, 16.937], [5.094, 4.368, 19.069], [9.023, 2.972, 22.686], [7.278, 2.922, 20.725], [2.034, 9.593, 21.195], [9.655, 2.474, 15.582], [0.282, 5.45, 20.917], [1.975, 8.346, 16.725], [2.061, 7.132, 18.468], [8.807, 3.49, 17.247], [8.485, 4.53, 15.328], [5.382, 7.133, 18.738], [5.071, 5.737, 12.718], [3.848, 1.069, 18.89], [0.287, 9.44, 17.231], [0.28, 8.175, 20.717], [7.288, 6.929, 22.309], [10.338, 0.711, 16.361], [7.29, 8.173, 20.72], [6.02, 4.794, 13.528], [2.553, 9.513, 15.075], [9.511, 4.41, 18.981], [0.842, 2.755, 18.71], [5.69, 10.493, 16.092], [0.027, 0.198, 14.455], [8.975, 8.243, 14.759], [6.057, 8.25, 12.214], [8.6, 2.948, 13.949], [2.587, 9.048, 13.471], [0.692, 3.177, 15.566], [3.877, 6.222, 15.843], [1.998, 4.565, 19.088], [6.131, 6.916, 12.796], [0.216, 9.522, 9.868], [1.225, 6.863, 12.443], [3.726, 9.441, 12.59]]}, "structure_after_r2SCAN": {"cell_angstrom": [10.5, 10.5, 28.0], "elements": "O O O O O O Si Si Si O O O Si O Si Si Si Si O O O O O Si O O O Si O O Si O O O Si O O O Si O O Si O O O O O Si Si O Si O O O O O Si O O Si O Si O Si Si Si O O Si O O O O Hf Hf O Hf Hf O O Hf O O O Hf O O O O O O O Hf O Hf O O O O O Hf Hf O O O Hf Hf Hf O Hf O Hf O O O Hf O Hf O O O O O Hf O O O O O Hf O O Hf O Hf O O O Hf O O Hf Hf O Be O O Sc O O O O Sc Be Be Be O Be O Be O", "tags": "11001100000011010001100001110101101101101100000100001011100001010101011112222112122221212122212121222122211211112112121221211112221211111111221211111111111111111", "positions_angstrom": [[10.52, 5.909, 12.37], [1.852, 1.94, 11.602], [2.245, 6.961, 6.052], [9.739, 0.756, 5.266], [8.086, 10.364, 9.442], [5.632, 10.328, 10.767], [4.377, 3.445, 6.834], [8.325, 4.834, 6.614], [2.793, 5.748, 6.981], [3.972, 4.904, 6.202], [1.731, 2.239, 8.904], [9.006, 8.667, 5.594], [7.203, 0.551, 15.684], [1.362, 8.172, 12.843], [6.05, 4.673, 8.842], [4.98, 9.001, 11.483], [5.438, 9.182, 6.67], [8.047, 7.608, 6.391], [8.058, 1.578, 7.037], [10.094, 1.503, 10.274], [4.175, 8.134, 10.324], [2.16, 9.079, 7.803], [0.265, 2.458, 6.842], [9.608, 6.411, 8.625], [4.755, 3.789, 8.394], [6.805, 4.283, 10.177], [3.282, 5.915, 14.3], [9.472, -0.008, 10.301], [3.973, 8.956, 5.995], [8.875, 3.781, 11.757], [6.451, 1.424, 6.914], [8.486, 10.139, 16.182], [3.286, 1.503, 13.852], [10.213, 9.863, 7.473], [10.002, 4.932, 11.229], [0.578, 3.964, 10.504], [1.187, 9.284, 5.396], [5.696, 6.274, 9.124], [7.459, 5.41, 14.998], [9.506, 5.06, 7.727], [9.331, 5.938, 10.134], [2.401, 2.592, 13.0], [5.422, 9.258, 8.313], [1.712, 4.614, 7.453], [3.032, 2.526, 6.72], [6.487, 8.022, 6.264], [5.645, 2.652, 6.202], [4.602, 7.459, 8.954], [9.346, 2.083, 6.176], [3.34, 6.514, 8.293], [2.411, 8.58, 6.267], [6.914, 4.845, 7.461], [5.992, 4.591, 15.095], [8.411, 7.38, 8.0], [9.123, 10.015, 11.794], [1.716, 1.483, 16.175], [0.958, 2.391, 10.326], [0.404, 7.352, 8.396], [8.251, 6.157, 5.677], [1.647, 2.975, 7.475], [6.047, 0.08, 6.111], [3.54, 5.389, 12.787], [5.942, 1.275, 8.447], [7.331, 3.293, 11.295], [10.173, 9.781, 5.852], [6.65, 0.596, 9.79], [8.738, 3.546, 5.693], [7.243, 1.82, 10.735], [0.667, 8.96, 8.417], [6.709, 3.358, 12.783], [3.452, 3.767, 12.672], [7.128, 1.954, 16.622], [5.481, 9.778, 18.87], [2.168, 3.968, 20.94], [9.165, 3.962, 20.946], [0.416, -0.173, 20.649], [0.421, 6.552, 22.042], [7.476, 6.288, 18.418], [7.66, 6.462, 16.197], [7.419, 5.077, 20.662], [3.414, 0.54, 15.492], [7.419, -0.172, 20.656], [5.67, 5.408, 22.473], [0.4, 2.548, 20.458], [3.917, 1.299, 22.042], [7.482, 1.112, 14.212], [2.166, 0.159, 22.459], [1.186, 3.124, 13.909], [5.664, 2.596, 22.426], [2.129, 0.898, 18.983], [2.176, 7.852, 22.405], [3.935, 7.801, 20.453], [0.412, 1.3, 22.041], [7.274, 5.957, 13.504], [3.926, 6.554, 22.041], [0.575, 6.722, 16.265], [9.171, 7.849, 22.419], [7.328, 4.403, 17.567], [2.172, 5.412, 22.465], [2.159, 2.598, 22.408], [5.671, 9.214, 20.937], [0.545, 5.521, 17.956], [9.167, 0.154, 22.466], [3.92, -0.172, 20.647], [5.676, 7.85, 22.416], [5.467, 8.616, 17.27], [3.847, 5.612, 18.507], [5.67, 3.963, 20.949], [2.607, 6.122, 11.757], [9.149, 8.031, 16.476], [0.482, 3.868, 16.691], [5.597, 3.486, 16.917], [5.662, 0.153, 22.464], [7.429, 8.278, 17.67], [9.421, 6.738, 18.26], [7.415, 1.3, 22.048], [4.094, 7.301, 16.373], [9.166, 9.213, 20.939], [4.381, 1.813, 16.997], [9.174, 5.406, 22.47], [3.925, 2.549, 20.46], [9.836, 1.521, 17.77], [3.923, 5.076, 20.657], [10.045, 8.926, 13.137], [3.449, 9.707, 17.337], [3.987, 4.775, 16.703], [5.218, 4.014, 18.822], [9.158, 2.597, 22.424], [7.413, 2.547, 20.463], [2.169, 9.218, 20.933], [9.776, 2.184, 15.309], [0.417, 5.074, 20.656], [2.09, 8.043, 16.521], [2.197, 6.801, 18.249], [8.913, 3.176, 17.004], [8.544, 4.209, 15.081], [5.514, 6.785, 18.48], [5.15, 5.59, 12.511], [3.985, 0.724, 18.658], [0.411, 9.158, 17.0], [0.415, 7.799, 20.456], [7.423, 6.554, 22.048], [10.459, 0.403, 16.073], [7.425, 7.798, 20.458], [6.053, 4.628, 13.359], [2.608, 9.262, 14.919], [9.613, 4.079, 18.752], [0.983, 2.402, 18.417], [5.811, 10.164, 15.876], [0.144, -0.102, 14.179], [9.103, 7.992, 14.551], [6.175, 8.111, 12.096], [8.625, 2.619, 13.728], [2.674, 8.896, 13.326], [0.78, 2.932, 15.363], [3.978, 5.904, 15.604], [2.12, 4.215, 18.84], [6.225, 6.742, 12.607], [0.236, 9.513, 9.871], [1.342, 6.697, 12.3], [3.89, 9.349, 12.606]]}, "run_times": ["melt and quench of 2 cells with the learned potential PET-MAD, 64 runs (161 atoms): 1,920 to 4,810 s each on 4 vCPUs (AMD EPYC, Intel Xeon).", "r²SCAN relaxation, 128 runs (161 atoms): 111 to 1,269 s each on 16 vCPUs (AMD EPYC, Intel Xeon).", "HSE06 single point, 4 runs (161 atoms): 605 to 812 s each on 16 vCPUs (AMD EPYC, Intel Xeon)."]}